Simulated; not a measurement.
{"title": "The resistivity that dilute Cu adds to IrAl", "method": "Plane-wave PAW DFT in our DFT code, at 570 eV with a Fermi–Dirac smearing of 0.1 eV. In a small cell of 64 sites, r²SCAN relaxed each defect from one or more shaken starts with no symmetry, and the lowest end was searched for lower electronic and magnetic states in each functional but LAK, which is run without spin, and only where r²SCAN finds no moment. A moment that gains under 0.01 eV is dropped. That form, and up to two within 0.2 eV of it, were then relaxed with their symmetry held in a large cell of 216 sites at the crystal's own lattice, which chose between them. The resistivity is that of a lone defect in the infinite metal, to all orders in the large cell's self-consistent potential (on 4×4×4 k-points), and is averaged over its equivalent sites and orientations. One at.% is one defect for each 100 of the crystal's atoms. PBEsol, RPBE and LAK take the same structure, scaled to their own volume of the crystal. It's the cold, dilute limit, with no phonons, clusters or Kondo effect, and with no spin–orbit coupling unless that is named.", "our tests": "In our r²SCAN tests on about ten symmetric defects in six good metals, a denser mesh or a smearing of 0.04 eV changed the resistivity by at most 2%, and a cell of half the size by at most 4% (or 5% for one very weak scatterer). On 28 impurities' places, about twice as many fresh starts of the same kinds found nothing lower by more than about 0.01 eV, but other kinds of start often did. The functionals' spread is no bound on the error. Where H, B, C, N, O, F, P, S, Cl or Ar stands for a host atom, it was also searched from farther off that site. That found a lower form or pair at about one site in five, as their records say. Other guests had that search only in a few roomy hosts. About 600 of the searched sites also had a wider search in VASP, which led to a still lower form or pair at about 4% of them, so some of the rest probably have one too.", "lab check": "This method passed its lab check on elemental metals. The main method differed from the measured residual resistivities of 67 solutes and vacancies, in 12 elemental metals, by 30% on average, where our limit for passing is 35%. The 6 vacancies were off by a factor of 1.6 on average (5 too high), and the 12 solutes in cobalt by a factor of 1.6 on average (11 too low). The worst was a magnetic solute, too low by a factor of 4.9 in r²SCAN, but within a quarter in three other functionals. The main method differed from 6 less certain values, among them Ru's only two, by a factor of 2.3 on average. We found no measurement for Rh, Ir or a compound.", "host": {"formula": "IrAl", "structure": "CsCl type", "space group": "Pm-3m (221)", "a, b and c in r²SCAN, Å": [2.994, 2.994, 2.994]}, "defects": [{"defect": "Cu on the Ir site", "the added resistivity in the dilute limit, in µΩ·cm per at.%, as a mean over directions": {"r²SCAN": 5.4, "PBEsol": 5.45, "RPBE": 5.19, "LAK": 5.06}, "the methods' range, as % of their mean": 7, "that resistivity from the small cell, in r²SCAN": {"relaxed": 5.98, "with the host's atoms left on their sites": 6.71, "relaxed, with spin–orbit coupling": 14.9}, "the relaxed defect, in r²SCAN": {"nearest atoms' distances from it, Å (and those of their sites in the perfect crystal)": ["8 Al at 2.55 (2.59)", "6 Ir at 3.01 (2.99)"], "largest move of a host atom, Å": 0.05, "swelling of the crystal at a fixed number of sites, Å³, from the stress": -1.4, "Bader charge, e": -0.73, "host atoms' median Bader charges, e": {"Ir": -2.32, "Al": 2.33}}, "search": {"starts": 1}, "doubts": ["Some of these results are doubtful; see the notes after them."], "notes_on_the_results": {"doubts": ["Spin–orbit coupling, which these values lack, raises the small cell's by 149%."]}}, {"defect": "Cu on the Al site", "the added resistivity in the dilute limit, in µΩ·cm per at.%, as a mean over directions": {"r²SCAN": 7.85, "PBEsol": 6.95, "RPBE": 6.35, "LAK": 10.0}, "the methods' range, as % of their mean": 47, "that resistivity from the small cell, in r²SCAN": {"relaxed": 10.9, "with the host's atoms left on their sites": 15.5, "relaxed, with spin–orbit coupling": 13.1}, "the relaxed defect, in r²SCAN": {"nearest atoms' distances from it, Å (and those of their sites in the perfect crystal)": ["8 Ir at 2.63 (2.59)", "6 Al at 2.95 (2.99)"], "largest move of a host atom, Å": 0.04, "swelling of the crystal at a fixed number of sites, Å³, from the stress": -2.0, "Bader charge, e": 0.28, "host atoms' median Bader charges, e": {"Ir": -2.32, "Al": 2.33}}, "search": {"starts": 1}, "doubts": ["Some of these results are doubtful; see the notes after them."], "notes_on_the_results": {"doubts": ["The small cell's value is 39% higher, so the large one's may not have converged.", "Spin–orbit coupling, which these values lack, raises the small cell's by 20%."]}}], "where it sits": {"about": "Each place's energy over the lowest one's, in eV, with any host atom that it replaces returned to the crystal. Vibrations are left out, and this doesn't say how much dissolves. The energies depend on the host's chemical potentials, and are given at the two outer bounds, where one of its own point defects costs nothing. A compound that forms a second phase first can stop an eV or more short of either. A functional is left out if those defects lack it, or if in it they would form by themselves. A place that is lowest at both bounds is lowest at any composition, and otherwise these don't settle it.", "at the bound that is rich in Ir": {"on the Ir site": {"PBEsol": 1.0}, "on the Al site": {"PBEsol": 0.0}}, "at the bound that is rich in Al": {"on the Ir site": {"PBEsol": 0.66}, "on the Al site": {"PBEsol": 0.0}}, "halfway between those": {"on the Ir site": {"PBEsol": 0.83}, "on the Al site": {"PBEsol": 0.0}}}, "series": ["The resistivity of Cu in place of an atom in conductors for wiring", "The resistivity of foreign atoms on the Ir site of IrAl", "The resistivity of foreign atoms on the Al site of IrAl"], "structures, in r²SCAN": {"crystal": {"primitive vectors, Å": [[2.9939, 0.0, 0.0], [0.0, 2.9939, 0.0], [0.0, 0.0, 2.9939]], "atoms, Å": ["Ir 0 0 0", "Al 1.497 1.497 1.497"], "supercell, in primitive vectors": [[3, 3, 3], [-3, 3, -3], [-3, -3, 3]]}, "Cu on the Ir site": {"place in the crystal, Å": [0.0, 0.0, 0.0], "nearest atoms, from there": ["Cu 0 0 0", "Al 1.47 -1.47 -1.47", "Al -1.47 1.47 1.47", "Al 1.47 1.47 1.47", "Al 1.47 1.47 -1.47", "Al 1.47 -1.47 1.47", "Al -1.47 -1.47 -1.47", "Al -1.47 -1.47 1.47", "Al -1.47 1.47 -1.47", "Ir 3.01 0 0", "Ir -3.01 0 0", "Ir 0 0 3.01", "Ir 0 0 -3.01", "Ir 0 3.01 0", "Ir 0 -3.01 0", "Ir 0 2.995 -2.995", "Ir 0 -2.995 2.995", "Ir 0 -2.995 -2.995", "Ir 2.995 2.995 0", "Ir 2.995 -2.995 0", "Ir 2.995 0 2.995", "Ir 2.995 0 -2.995", "Ir -2.995 0 2.995", "Ir -2.995 2.995 0", "Ir 0 2.995 2.995", "Ir -2.995 -2.995 0", "Ir -2.995 0 -2.995"]}, "Cu on the Al site": {"place in the crystal, Å": [1.497, 1.497, 1.497], "nearest atoms, from there": ["Cu 0 0 0", "Ir 1.516 -1.516 -1.516", "Ir 1.516 1.516 -1.516", "Ir 1.516 -1.516 1.516", "Ir -1.516 -1.516 -1.516", "Ir -1.516 -1.516 1.516", "Ir -1.516 1.516 -1.516", "Ir -1.516 1.516 1.516", "Ir 1.516 1.516 1.516", "Al 2.952 0 0", "Al -2.952 0 0", "Al 0 0 2.952", "Al 0 0 -2.952", "Al 0 2.952 0", "Al 0 -2.952 0", "Al 0 2.99 -2.99", "Al 0 -2.99 2.99", "Al 0 -2.99 -2.99", "Al 2.99 2.99 0", "Al 2.99 -2.99 0", "Al 2.99 0 2.99", "Al 2.99 0 -2.99", "Al -2.99 0 2.99", "Al -2.99 2.99 0", "Al 0 2.99 2.99", "Al -2.99 -2.99 0", "Al -2.99 0 -2.99"]}}, "run_times": ["r²SCAN relaxation of the perfect crystal in our DFT code (2 atoms): 7 s on 8 vCPUs (AMD EPYC).", "r²SCAN relaxations from several starts, without symmetry, in our DFT code, 2 runs (64 atoms): 482 to 492 s each on 16 vCPUs (Intel Xeon, Intel Xeon 6975P-C).", "r²SCAN search for lower electronic states in our DFT code, 2 runs (64 atoms): 183 to 453 s each on 16 vCPUs (AMD EPYC, Intel Xeon 6975P-C).", "PBEsol stresses of the perfect crystal, for its volume, in our DFT code (2 atoms): 11 s on 8 vCPUs (AMD EPYC).", "PBEsol search for lower electronic states in our DFT code, 2 runs (64 atoms): 69 to 277 s each on 16 vCPUs (AMD EPYC, Intel Xeon).", "RPBE stresses of the perfect crystal, for its volume, in our DFT code (2 atoms): 11 s on 8 vCPUs (AMD EPYC).", "RPBE search for lower electronic states in our DFT code, 2 runs (64 atoms): 86 to 186 s each on 16 vCPUs (AMD EPYC, Intel Xeon).", "r²SCAN relaxation in our DFT code, 2 runs (216 atoms): 82 to 86 s each on 16 vCPUs (AMD EPYC).", "r²SCAN residual resistivity in our DFT code, 6 runs (64 to 216 atoms): 33 to 553 s each on 16 vCPUs (AMD EPYC, AMD EPYC 9755, Intel Xeon, Intel Xeon 6975P-C).", "PBEsol residual resistivity in our DFT code, 2 runs (216 atoms): 382 to 435 s each on 16 vCPUs (Intel Xeon 6975P-C).", "RPBE residual resistivity in our DFT code, 2 runs (216 atoms): 232 to 671 s each on 16 vCPUs (AMD EPYC, Intel Xeon).", "LAK stresses of the perfect crystal, for its volume, in our DFT code (2 atoms): 12 s on 8 vCPUs (AMD EPYC).", "LAK residual resistivity in our DFT code, 2 runs (216 atoms): 696 to 748 s each on 16 vCPUs (AMD EPYC 9755, Intel Xeon 6975P-C).", "r²SCAN+SOC residual resistivity in our DFT code, 2 runs (64 atoms): 274 to 401 s each on 16 vCPUs (AMD EPYC 9755, Intel Xeon).", "r²SCAN single point on the perfect supercell in our DFT code, 2 runs (64 to 216 atoms): 9 to 33 s each on 16 vCPUs (AMD EPYC).", "PBEsol single point on the perfect supercell in our DFT code (216 atoms): 27 s on 16 vCPUs (AMD EPYC).", "RPBE single point on the perfect supercell in our DFT code (216 atoms): 29 s on 16 vCPUs (AMD EPYC).", "r²SCAN stresses of the perfect crystal, for its volume, in our DFT code (2 atoms): 9 s on 8 vCPUs (AMD EPYC)."]}